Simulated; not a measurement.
{"formula": "Sb8Se3S9", "space_group": "P-1", "property": "vacancy", "of": {"defect": "S vacancy", "site": ["S", "2i", 0.4776, 0.8063, 0.2051], "charge": 0}, "method": {"name": "r²SCAN+rVV10 supercell, relaxed in a fixed cell", "program": "dft", "known_error": "In 25 pure metals the vacancy's energy was 0.3 eV from the measured one on average and up to 1.1 eV off, and five vacancies other than O's in compounds with a gap were 0.2 to 1.1 eV too low; no alloy or metallic compound was checked, and of magnetic compounds only two oxides, whose O vacancies were 0.3 and 0.9 eV too high."}, "notes": ["It is in a supercell of 80 atoms that repeats every 12.2 Å.", "In the compound the chemical potential of S is at most its element's, and wherever it is lower, the vacancy costs less by as much.", "Only the neutral defect was calculated, though in a crystal with a gap a charged one may cost less.", "An element's sites are numbered in the order in which the structure lists them.", "The values leave out spin–orbit coupling.", "The remaining notes are on the crystal's structure and ground state.", "The gap in r²SCAN+rVV10 is typically 20 to 30% too narrow, by our tests."], "values": {"formation_energy_with_its_atom_put_in_its_element_eV": 1.63, "the_same_with_no_atom_moved_eV": 2.15, "element_as": "orthorhombic S₈ (space group Fddd)", "change_of_net_moment_muB": 0.0}, "structure": {"cell": {"a": 7.746, "b": 11.295, "c": 12.222, "alpha": 90.31, "beta": 108.35, "gamma": 90}, "sites": [["Sb", "2i", 0.0511, 0.4671, 0.3536], ["Sb", "2i", 0.113, 0.3342, 0.9701], ["Sb", "2i", 0.1396, 0.8228, 0.5312], ["Sb", "2i", 0.2049, 0.96, 0.1508], ["Sb", "2i", 0.3083, 0.0334, 0.8532], ["Sb", "2i", 0.3606, 0.168, 0.473], ["Sb", "2i", 0.3928, 0.6721, 0.0293], ["Sb", "2i", 0.4448, 0.5336, 0.6462], ["Se", "2i", 0.0186, 0.1958, 0.7832], ["Se", "2i", 0.0961, 0.8691, 0.944], ["Se", "2i", 0.2711, 0.3048, 0.2863], ["S", "2i", 0.0633, 0.0613, 0.3783], ["S", "2i", 0.1461, 0.3757, 0.5458], ["S", "2i", 0.187, 0.5591, 0.1204], ["S", "2i", 0.2284, 0.6893, 0.7044], ["S", "2i", 0.3143, 0.4431, 0.8739], ["S", "2i", 0.3492, 0.6203, 0.4515], ["S", "2i", 0.3983, 0.1231, 0.0468], ["S", "2i", 0.4345, 0.9414, 0.6212], ["S", "2i", 0.4776, 0.8063, 0.2051]], "relaxed_in": "r²SCAN+rVV10", "starting_structure": "an ordered model of a disordered alloy, made by putting other elements into a structure from the Materials Project or the Crystallography Open Database and relaxing it with the learned potential PET-OMat"}, "ground_state": {"method": "r²SCAN+rVV10", "program": "dft", "energy_above_hull_meV_per_atom": 4, "magnetic_order": "none"}, "notes_on_the_results": {"notes": ["Of the sites that DFT relaxed, the cheapest is S9.", "Relaxing moves the nearest atoms: 3 Sb by between 0.61 Å inwards and 0.25 Å outwards. The only distance that shortens by 0.4 Å or more, to under 3.6 Å, is Sb–Sb, from 4.03 to 3.08 Å.", "The crystal's gap in r²SCAN+rVV10 is 1.31 eV, and the vacancy leaves no level deep in it, and no free electrons or holes. Its filled levels lie in the valence band or near it, so any electrons that it frees lie that low, which doesn't rule out a deep donor.", "A learned potential (PET-OMat) gave DFT its first guesses. It also pushed the atoms around this vacancy to look for other minima, and the lowest that it reached in that way led DFT to a higher form. From the undistorted crystal, DFT reached the same energy. Also relaxed: S7, 0.02 eV higher (its largest move is Sb's 0.37 Å and its shortest new contact is Sb–Sb at 3.28 Å); S9 from a pushed guess, 0.02 eV higher (its largest move is Sb's 0.62 Å and its shortest new contact is S–Sb at 2.60 Å); S4, 0.02 eV higher (its largest move is Sb's 0.82 Å and its shortest new contact is Sb–Sb at 3.04 Å); S2, 0.04 eV higher; S6 from its first guess, 0.06 eV higher; S5, 0.08 eV higher; S1, 0.10 eV higher; S6 from the undistorted crystal, 0.12 eV higher; S3, 0.19 eV higher; S8, 0.20 eV higher."]}, "run_times": {"this_property": ["The learned potential PET-OMat, relaxations of a supercell with a vacancy (79 atoms, 9 defect positions): 1.9 min on 16 vCPUs (AMD EPYC).", "r²SCAN+rVV10 relaxation in a fixed cell, 23 runs (8 k-points): from 91 s (79 atoms, 6 steps) to 3.6 min (79 atoms, 10 steps) on 16 vCPUs (AMD EPYC), summing to 60 min.", "r²SCAN+rVV10 single point, 64 runs: from 24 s (40 atoms, 16 k-points) to 2.2 min (79 atoms, 8 k-points, spin-polarised) on 16 vCPUs (AMD EPYC), summing to 90 min.", "Together these used 40 vCPU-hours.", "Its runs, timed or not, include those on the perfect crystal, but not any shared ones behind its element's energy."]}}